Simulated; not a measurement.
{"formula": "Ca2PbCdCl8", "space_group": "P2/m", "property": "electric field gradients and quadrupole couplings", "method": {"name": "r²SCAN+rVV10", "program": "dft", "known_error": "In our tests on 74 crystals, 83 quadrupole couplings of various elements lay typically 10% from the measured ones, and within 25% four times in five, though small ones can be far off."}, "notes": ["The gradients are for atoms at rest. Vzz is the tensor's principal value of largest size. A coupling is the size of eQVzz/h, for the isotope's tabulated quadrupole moment Q (Stone, IAEA, INDC(NDS)-0833, 2021). A site's number counts its element's sites in the structure's order.", "Spin–orbit coupling is left out, which can move the gradients at and beside Pb. In our tests it moved some heavy elements' by next to nothing, and Bi's in Bi₂Se₃ by over half.", "We haven't compared a gradient at Pb with measurement, so the known error doesn't cover it.", "The remaining notes are on the crystal's structure and ground state.", "Without spin–orbit coupling, the gap in r²SCAN+rVV10 of a halide of Tl or Pb is typically about 10% too narrow.", "With spin–orbit coupling a gap in r²SCAN+rVV10 is usually too narrow, so it needn't be nearer the real one than the gap without."], "caution": "Some of these results are doubtful; see the notes after them.", "values": {"sites": {"Ca": {"Vzz_1e21_V_per_m2": -0.77, "asymmetry": 0.94, "isotope": "43Ca", "quadrupole_coupling_size_MHz": 0.759, "highest_NQR_line_MHz": 0.147}, "Pb": {"Vzz_1e21_V_per_m2": 7.47, "asymmetry": 0.63}, "Cd": {"Vzz_1e21_V_per_m2": 2.29, "asymmetry": 0.38}, "Cl1": {"Vzz_1e21_V_per_m2": -4.74, "asymmetry": 0.73, "Vzz_axis": "at 78° to its shortest bond (to Ca)", "isotope": "35Cl", "quadrupole_coupling_size_MHz": 9.35, "highest_NQR_line_MHz": 5.08}, "Cl2": {"Vzz_1e21_V_per_m2": 7.31, "asymmetry": 0.9, "Vzz_axis": "towards a neighbouring Cd", "isotope": "35Cl", "quadrupole_coupling_size_MHz": 14.4, "highest_NQR_line_MHz": 8.13}, "Cl3": {"Vzz_1e21_V_per_m2": -7.85, "asymmetry": 0.54, "Vzz_axis": "at 86° to its shortest bond (to Cd)", "isotope": "35Cl", "quadrupole_coupling_size_MHz": 15.5, "highest_NQR_line_MHz": 8.12}}}, "structure": {"cell": {"a": 6.174, "b": 8.303, "c": 6.455, "beta": 90.13}, "sites": [["Ca", "2i", 0, 0.2581, 0], ["Pb", "1g", 0.5, 0, 0.5], ["Cd", "1h", 0.5, 0.5, 0.5], ["Cl", "2m", 0.2338, 0, 0.8609], ["Cl", "2n", 0.2465, 0.5, 0.8363], ["Cl", "4o", 0.2574, 0.2706, 0.3446]], "relaxed_in": "r²SCAN+rVV10", "starting_structure": "a calculated one from the Alexandria database"}, "ground_state": {"method": "r²SCAN+rVV10", "program": "dft", "energy_above_hull_meV_per_atom": 36, "magnetic_order": "none"}, "notes_on_the_results": {"notes": ["By Löwdin's projections, Cl1's p orbital along the axis of Vzz holds 1.91 electrons, and the two across it 1.81 each on average; Cl2's p orbital along the axis of Vzz holds 1.82 electrons, and the two across it 1.89 each on average; Cl3's p orbital along the axis of Vzz holds 1.94 electrons, and the two across it 1.82 each on average. These counts move charge from anions to cations, so they compare only between sites with like neighbours, and to about 0.03 electron. In our tests an imbalance of under 0.2 electron followed the gradient poorly.", "Where the asymmetry is near 1, Vzz's sign and axis say little."]}, "run_times": {"this_property": ["r²SCAN+rVV10 single point with electric field gradients (12 atoms, 108 k-points): 10 s on 16 vCPUs (Intel Xeon).", "r²SCAN+rVV10 single point (12 atoms, 108 k-points): 18 s on 16 vCPUs (Intel Xeon).", "Together these used 7.5 vCPU-minutes."]}}